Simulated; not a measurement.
{"formula": "C24H20N4O4", "space_group": "P-1", "property": "orbital make-up of the electronic states", "method": {"name": "r²SCAN+rVV10, with Löwdin's projections of the states", "program": "our DFT code", "known_error": "In our tests on 61 crystals, our DFT code and VASP agreed within 0.05 eV on a centre and 1 point on a share nine times in ten, but another choice of orbitals often changes a share by 10 to 60% of itself, and typically moves a centre by 0.1 eV, or by 0.3 for an early metal's d and 0.7 for a metal's p."}, "notes": ["Our DFT code projects the states on free atoms' orbitals, made orthogonal by Löwdin's method, and our own script averages over energy, so counts and shares are approximate.", "A shell's centre is the mean energy of the middle 80% of its filled states, over all its element's atoms, and its marks are the means around their 10% and 90% points. Its count includes its share of the bonds, so a formally empty shell has one too.", "Energies are from the valence-band top, and states are counted down to −12 eV. A shell may have gaps between its marks, so its centre is a mean and needn't be a level. Weight in a distant band can pull a mark far out, and the centre too.", "The shares of the highest filled and the lowest empty state are means over any states that are degenerate with them. Those within 0.3 eV can differ, since a flatter band nearby can outweigh that state.", "The rest of the states lies in shells that aren't named, such as most elements' outer s, or in no orbital, as between the atoms.", "The remaining notes are on the crystal's structure and ground state.", "In a crystal of molecules, the gap in r²SCAN+rVV10 was typically 35 to 45% narrower than by G₀W₀ in our tests."], "caution": "Some of these results are doubtful; see the notes after them.", "structure": {"cell": {"a": 7.468, "b": 8.823, "c": 8.931, "alpha": 61.06, "beta": 73.02, "gamma": 69.14}, "sites": [["C", "2i", 0.0242, 0.0131, 0.3345], ["C", "2i", 0.0308, 0.1327, 0.5241], ["C", "2i", 0.0558, 0.1468, 0.357], ["C", "2i", 0.1179, 0.3029, 0.2028], ["C", "2i", 0.2491, 0.8063, 0.0433], ["C", "2i", 0.3233, 0.4682, 0.596], ["C", "2i", 0.3255, 0.9509, 0.9384], ["C", "2i", 0.3573, 0.6885, 0.8342], ["C", "2i", 0.3919, 0.4382, 0.4481], ["C", "2i", 0.4258, 0.9601, 0.776], ["C", "2i", 0.4295, 0.5317, 0.6486], ["C", "2i", 0.4423, 0.8324, 0.7229], ["H", "2i", 0.0404, 0.029, 0.2036], ["H", "2i", 0.056, 0.2371, 0.5406], ["H", "2i", 0.1731, 0.7816, 0.1731], ["H", "2i", 0.1826, 0.449, 0.6688], ["H", "2i", 0.2022, 0.5692, 0.0857], ["H", "2i", 0.2683, 0.4697, 0.8943], ["H", "2i", 0.308, 0.0526, 0.9803], ["H", "2i", 0.3015, 0.3999, 0.4038], ["H", "2i", 0.4919, 0.0705, 0.6902], ["H", "2i", 0.5187, 0.8417, 0.5972], ["O", "2i", 0.128, 0.4254, 0.2342], ["O", "2i", 0.1572, 0.3029, 0.0566], ["N", "2i", 0.2661, 0.6814, 0.9917], ["N", "2i", 0.352, 0.5564, 0.8011]], "relaxed_in": "r²SCAN+rVV10", "starting_structure": "a measured one from the Crystallography Open Database"}, "values": {"filled_shells": {"C 2p": {"electrons_per_atom": 2.6, "centre_eV": -5.48, "lower_mark_eV": -9.8, "upper_mark_eV": -1.7}, "H 1s": {"electrons_per_atom": 0.6, "centre_eV": -6.74, "lower_mark_eV": -10.2, "upper_mark_eV": -4.0}, "O 2p": {"electrons_per_atom": 4.7, "centre_eV": -3.38, "lower_mark_eV": -7.4, "upper_mark_eV": -1.2}, "N 2p": {"electrons_per_atom": 3.4, "centre_eV": -6.23, "lower_mark_eV": -10.3, "upper_mark_eV": -1.4}}, "shares_within_0.3_eV_of_the_valence_band_top_percent": {"C 2p": 61, "N 2p": 35, "O 2p": 1, "the rest": 2}, "shares_within_0.3_eV_of_the_conduction_band_bottom_percent": {"C 2p": 73, "N 2p": 16, "O 2p": 5, "the rest": 5}, "shares_of_the_highest_filled_state_percent": {"C 2p": 62, "N 2p": 36, "O 2p": 1, "the rest": 1}, "shares_of_the_lowest_empty_state_percent": {"C 2p": 72, "N 2p": 17, "O 2p": 5, "the rest": 5}}, "ground_state": {"method": "r²SCAN+rVV10", "program": "our DFT code", "energy_above_hull_meV_per_atom": 182, "magnetic_order": "none"}, "notes_on_the_results": {"notes": ["What a shell has below the lowest energy that is counted, as in the 2s bands of N, O and F, is left out, so its count can be short. That limit may run through a band here, so the marks and centres of H 1s and N 2p may depend on it.", "The remaining notes are on the crystal's structure and ground state.", "Its volume ends 8% smaller than in the measured structure from which it began. The calculation leaves out thermal and zero-point expansion."]}, "run_times": {"this_property": ["Our DFT code, r²SCAN+rVV10 single point with density of states (52 atoms, 4×4×4 k-mesh, 448-point k-mesh for the density of states): 1.7 min on 16 vCPUs (AMD EPYC)."]}}